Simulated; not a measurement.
{"formula": "Pd2ZnAl", "space_group": "P4/mmm", "property": "electric field gradients and quadrupole couplings", "method": {"name": "r²SCAN", "program": "our DFT code", "known_error": "In our tests on 74 crystals, 83 quadrupole couplings of various elements lay typically 10% from the measured ones, and within 25% four times in five, though small ones can be far off."}, "notes": ["The gradients are for atoms at rest. Vzz is the tensor's principal value of largest size. A coupling is the size of eQVzz/h, for the isotope's tabulated quadrupole moment Q (Stone, IAEA, INDC(NDS)-0833, 2021).", "The gradient at Pd is what is left of large parts that cancel. In our repeats of gradients over 0.3 × 10²¹ V/m² that passed our other checks, our DFT code's and VASP's sizes differed by over a quarter at 3 of 36 sites of Pd and 12 of 55 of Pt."], "caution": "Some of these results are doubtful; see the notes after them.", "values": {"sites": {"Pd": {"Vzz_1e21_V_per_m2": 0.43, "asymmetry": 0.0, "isotope": "105Pd", "quadrupole_coupling_size_MHz": 6.9, "highest_NQR_line_MHz": 2.07}, "Zn": {"Vzz_1e21_V_per_m2": -0.53, "asymmetry": 0.0, "isotope": "67Zn", "quadrupole_coupling_size_MHz": 1.55, "highest_NQR_line_MHz": 0.465}, "Al": {"Vzz_1e21_V_per_m2": -0.01}}}, "structure": {"cell": {"a": 3.019, "c": 6.172}, "sites": [["Pd", "2g", 0, 0, 0.2574], ["Zn", "1c", 0.5, 0.5, 0], ["Al", "1d", 0.5, 0.5, 0.5]], "relaxed_in": "r²SCAN", "starting_structure": "a calculated one from the Alexandria database"}, "ground_state": {"method": "r²SCAN", "program": "our DFT code", "energy_above_hull_meV_per_atom": 7, "magnetic_order": "none"}, "notes_on_the_results": {"notes": ["By Löwdin's projections, Al's p orbital along the axis of Vzz holds 0.91 electrons, and the two across it 0.77 each on average. These counts move charge from anions to cations, so they compare only between sites with like neighbours, and to about 0.03 electron. In our tests an imbalance of under 0.2 electron followed the gradient poorly.", "At Pd and Zn, a coarser mesh of k-points may change the gradient by up to a quarter, or by 0.04 × 10²¹ V/m² where it is small.", "At Al the asymmetry comes out as 0.00, with Vzz along c, and 27Al's coupling and highest NQR line as 0.021 and 0.006 MHz. Only Vzz is given as a value, and it shows only that the gradient is near zero, since in a metal so small a one may be mostly the k-mesh's noise."]}, "run_times": {"this_property": ["Our DFT code, r²SCAN single point with electric field gradients (4 atoms, 17,496 k-points): 16 s on 16 vCPUs (AMD EPYC).", "Our DFT code, r²SCAN single point with electric field gradients (4 atoms, 7,056 k-points): 14 s on 4 vCPUs (AMD EPYC).", "Our DFT code, r²SCAN single point (4 atoms, 3,600 k-points): 17 s on 4 vCPUs (AMD EPYC).", "Together these used 6.3 vCPU-minutes."]}}